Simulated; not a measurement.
{"formula": "TlIn2Br3", "space_group": "P2_1/m", "property": "refractive index and optical absorption", "method": {"name": "r²SCAN+rVV10 by independent particles, moved to HSE06's gap, without excitons, local fields, phonons or spin–orbit coupling", "program": "dft", "known_error": "In our tests on 54 crystals with direct gaps over 1.2 eV, it missed the refractive index measured below the gap by 3% on average, while Abbe numbers were about a quarter too high, and absorption near the edge was often only half the measured."}, "notes": ["If p, d or f levels of Tl form a band edge, spin–orbit coupling mixes them, which can shrink the spread between polarisations.", "The onsets share the error of HSE06's gap. In our tests on 150 semiconductors to which it gave 1 to 4 eV, HSE06 missed the measured gap by 0.3 eV on average, and was up to about 1 eV too narrow in ionic ones.", "In our tests on five halides of Tl or Pb, HSE06's gap with the coupling was 0.4 to 1.0 eV narrower than the measured one.", "Coordinates of k are in the reciprocal axes of the conventional cell.", "The remaining notes are on the crystal's structure and ground state.", "Without spin–orbit coupling, the gap in r²SCAN+rVV10 of a halide of Tl or Pb is typically about 10% too narrow."], "caution": "Some of these results are doubtful; see the notes after them.", "structure": {"cell": {"a": 6.526, "b": 4.566, "c": 12.903, "beta": 96.76}, "sites": [["Tl", "2e", 0.0976, 0.25, 0.2044], ["In", "2e", 0.2937, 0.25, 0.87], ["In", "2e", 0.325, 0.25, 0.5375], ["Br", "2e", 0.5776, 0.25, 0.2824], ["Br", "2e", 0.7262, 0.25, 0.953], ["Br", "2e", 0.9104, 0.25, 0.6133]], "relaxed_in": "r²SCAN+rVV10", "starting_structure": "a guess, made by putting other elements into another crystal's structure, and relaxing or resizing it with learned potentials"}, "values": {"refractive_index_at_long_wavelengths": 2.55, "electronic_permittivity": 6.51, "refractive_index_at_589_nm": 2.89, "refractive_index_at_589_nm_by_polarisation": {"at 17° from c": 2.73, "at 10° from a": 2.89, "along b": 3.04}, "birefringence_at_long_wavelengths": 0.149, "birefringence_at_589_nm": 0.31, "abbe_number": null, "onset_of_direct_absorption_at_1_per_μm_eV": 2.29, "onset_above_band_gap_eV": 0.2, "onset_of_direct_absorption_at_10_per_μm_eV": 2.76, "direct_absorption_at_589_nm_per_μm": 0, "efficiency_of_an_ideal_solar_cell_0.5_μm_thick_by_direct_absorption_percent": 14.8}, "ground_state": {"method": "r²SCAN+rVV10", "program": "dft", "energy_above_hull_meV_per_atom": 7, "magnetic_order": "none"}, "notes_on_the_results": {"notes": ["Every transition is moved up by 0.30 eV, which makes the least direct gap 2.25 eV, as in HSE06. The band gap in HSE06 is 2.09 eV, and without phonons nothing is absorbed between the two.", "The transition across r²SCAN+rVV10's least direct gap, at a point near k = (0.5, 0.46, 0), is allowed: its Kane energy 2|p|²/m is 1.38 eV, as a mean over polarisations. Another strong transition lies only 0.10 eV higher, and isn't counted.", "Some polarisation reaches 1 per μm at 2.25 eV, and at 2.52 eV all of them do, a spread of 0.27 eV. The first polarisation lies along b and the last at 29° from c, 90° apart.", "Up to 9 eV, the mean ε₂, smoothed by 0.1 eV, has peaks of 8.5 at 3.8 eV and 9.7 at 5.0 eV.", "The mean index rises by 0.3693 from 656 to 486 nm, for an Abbe number of 5.1, which doesn't count, since the crystal absorbs at or near those wavelengths.", "Sunlight (AM1.5G) offers 12.7 mA/cm² above the band gap of 2.09 eV, of which a film 500 nm thick on a mirror, with no reflection at its front, absorbs 9.1 by direct transitions. With only the radiative loss of a perfect absorber with that gap, a film's efficiency would be 14.8%.", "Spin–orbit coupling, which is left out, narrows the least direct gap by 0.10 eV, and may move the onsets by as much.", "The remaining notes are on the crystal's structure and ground state.", "Learned potentials relaxed some other structures of this formula and put them higher, and DFT didn't calculate them, so one may still be lower."]}, "run_times": {"this_property": ["HSE06 single point with band energies (12 atoms, 30 k-points, bands at 7 k-points): 38 s on 16 vCPUs (Intel Xeon).", "r²SCAN+rVV10 single point with independent-particle optics (12 atoms, 50 k-points, 127 bands, k·p interpolation between the k-points): 1.9 min on 4 vCPUs (Intel Xeon).", "r²SCAN+rVV10 single point with independent-particle optics (12 atoms, 50 k-points, 1 k-point for the optics, 24 empty bands): 52 s on 4 vCPUs (Intel Xeon).", "Together these used 21 vCPU-minutes."]}}